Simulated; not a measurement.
{"formula": "Ga2Ti7O6", "space_group": "C2/m", "property": "lattice thermal conductivity", "of": {"temperature_K": 300}, "method": {"name": "the phonons' Boltzmann equation with three-phonon, four-phonon and isotope scattering but none by electrons, and wave-like tunnelling between branches, on forces from r²SCAN", "program": "The DFT code, phono3py 4.13 and FourPhonon 1.3, with our own scripts for the force constants", "known_error": "In our test on six metals, against the lattice's part in published calculations that have the electrons' scattering, three came within 15% and three were about 2 to 4 times too high, and four carbides and nitrides that we checked for their high values were 4 to 9 times too high."}, "notes": ["The crystal is taken as perfectly ordered, and any mixing of its elements on one kind of site, as in a solid solution, would usually lower the conductivity, and greatly if their masses differ widely.", "The conductivity is a mean over directions, for the perfect lattice as it is at 0 K, whether or not that survives to this temperature.", "The force constants were fitted to the forces in 92 randomly displaced supercells, without the long-range forces of Born charges, which need a gap.", "In r²SCAN the crystal has no gap, or one of under 0.1 eV. Heat that electrons carry, which is most of a good metal's, is left out, and so is their scattering of phonons. In our test, InAs, InSb and black phosphorus, whose calculated gaps are under 0.1 eV, came within 13% of their measured conductivities. Cu, TiC and θ-TaN came within 15% of the lattice's part in published calculations that have that scattering, but W was 4 times as high. Al was about 2 to 3.5 times as high as published even without it. TiN, HfN, TaC and NbC, which were checked for their high values, were 4 to 9 times as high as published lattice parts.", "The strongest bonds set the cubic forces' share, which says little of a loosely held atom.", "The carriers' medians are weighted by the heat that each mode carries, and that of the free path needn't be the product of the other two. These medians follow whichever modes still carry the heat, so more scattering can raise them.", "Branches are counted from the lowest at each wavevector.", "The phonons' mesh has 450 wavevectors, and a listed mode's share of the heat is that of all its equivalent wavevectors together. The modes nearest Γ also stand for the longer waves that the mesh misses, so their shares, and those of the lowest frequencies, depend on the mesh.", "Tunnelling between branches is in the conductivity, and is left out of the shares of the heat and of the medians.", "The grains' walls are taken to scatter every phonon. The values by axis within one grain have the bulk crystal's tunnelling.", "An element's sites are numbered in the order in which the structure lists them.", "The heat capacity and the diffusivity too are the vibrations' alone.", "The supercells' electrons are smeared by 0.2 eV, which weakens any anomaly that comes from the Fermi surface.", "Wavevectors q are in the reciprocal axes of the conventional cell."], "values": {"conductivity_W_per_m_K": 11, "conductivity_by_axis_W_per_m_K": {"a": 9.3, "b": 14, "c": 9.4}, "principal_conductivities_W_per_m_K": [7.8, 10, 14], "isotopically_pure_conductivity_W_per_m_K": 11, "conductivity_in_100_nm_grains_W_per_m_K": 6.8, "conductivity_by_axis_within_one_100_nm_grain_W_per_m_K": {"a": 5.2, "b": 9.9, "c": 5.7}, "frequency_below_which_heat_is_carried_in_100_nm_grains_cm-1": {"50%": 118, "90%": 240}, "percent_of_heat_by_the_lowest_three_branches_in_100_nm_grains": 50, "lattice_thermal_diffusivity_mm2_per_s": 3.8, "isochoric_heat_capacity_MJ_per_m3_K": 2.82, "heat_carriers": {"median_free_path_nm": 42, "median_speed_km_per_s": 3.5, "median_lifetime_ps": 11, "percent_of_heat_capacity_that_carries_half_the_heat": 0.95}, "frequency_below_which_heat_is_carried_cm-1": {"50%": 89, "90%": 219}, "percent_of_heat_by_frequency_cm-1": {"0 to 50": 16, "50 to 75": 22, "75 to 100": 19, "100 to 125": 11, "125 to 150": 7, "150 to 175": 6, "175 to 200": 6, "200 to 225": 5, "225 to 250": 4, "over 250": 5}, "percent_of_heat_by_branch": {"1": 23, "2": 19, "3": 23, "4": 5, "5": 3, "6": 2, "7 to 45": 25}, "modes_that_carry_the_most_heat": [{"branch": 3, "at": "q = (1/3, 0, 0)", "equivalent_wavevectors": 2, "frequency_cm-1": 53, "speed_km_per_s": 7.8, "lifetime_ps": 56, "percent_of_heat": 4.9}, {"branch": 3, "at": "q = (0, 1/15, 0)", "equivalent_wavevectors": 2, "frequency_cm-1": 55, "speed_km_per_s": 7.0, "lifetime_ps": 39, "percent_of_heat": 3.3}, {"branch": 1, "at": "q = (0, 1/15, 0)", "equivalent_wavevectors": 2, "frequency_cm-1": 32, "speed_km_per_s": 4.2, "lifetime_ps": 91, "percent_of_heat": 2.9}, {"branch": 3, "at": "q = (1/3, 1/15, 0)", "equivalent_wavevectors": 4, "frequency_cm-1": 76, "speed_km_per_s": 7.1, "lifetime_ps": 17, "percent_of_heat": 2.5}, {"branch": 2, "at": "q = (1/3, 0, −1/5)", "equivalent_wavevectors": 2, "frequency_cm-1": 44, "speed_km_per_s": 4.2, "lifetime_ps": 59, "percent_of_heat": 2.2}, {"branch": 1, "at": "q = (0, 1/15, 1/5)", "equivalent_wavevectors": 4, "frequency_cm-1": 45, "speed_km_per_s": 3.5, "lifetime_ps": 53, "percent_of_heat": 2.2}, {"branch": 3, "at": "q = (1/3, 1/15, −1/5)", "equivalent_wavevectors": 4, "frequency_cm-1": 92, "speed_km_per_s": 6.6, "lifetime_ps": 15, "percent_of_heat": 2.1}, {"branch": 3, "at": "q = (0, 0, 1/5)", "equivalent_wavevectors": 2, "frequency_cm-1": 69, "speed_km_per_s": 6.8, "lifetime_ps": 20, "percent_of_heat": 2.0}], "heat_capacity_weighted_anharmonic_linewidth_percent_of_frequency": 0.78, "cubic_forces_at_classical_thermal_displacements_percent_of_harmonic": 16, "four_phonon_percent_of_heat_carrying_phonons_scattering": 4, "tunnelling_percent_of_conductivity": 2}, "structure": {"cell": {"a": 17.243, "b": 2.964, "c": 7.213, "beta": 105.86}, "sites": [["Ga", "4i", 0.0619, 0, 0.6874], ["Ti", "2a", 0, 0, 0], ["Ti", "4i", 0.2101, 0, 0.6541], ["Ti", "4i", 0.3385, 0, 0.0394], ["Ti", "4i", 0.4259, 0, 0.6194], ["O", "4i", 0.2343, 0, 0.1475], ["O", "4i", 0.3108, 0, 0.5414], ["O", "4i", 0.4193, 0, 0.8831]], "relaxed_in": "r²SCAN", "starting_structure": "a calculated one from the Open Quantum Materials Database"}, "ground_state": {"method": "r²SCAN", "program": "dft", "energy_above_hull_meV_per_atom": 0, "magnetic_order": "none"}, "notes_on_the_results": {"notes": ["The direction of the lowest principal value lies 35° from the normal to b and c.", "The conductivity would be 5% higher without four-phonon scattering, and 1% lower in the relaxation-time approximation.", "Our own correction for the longest sound waves, which phono3py's mesh samples poorly, gives 14% of the conductivity.", "Tunnelling isn't calculated again for the mean values without four-phonon scattering, with one isotope of each element and in grains, but is held at 0.23 W/(m K).", "By the fitted force constants, the lowest optical mode at Γ is 124 cm⁻¹, with 57% of its kinetic energy on Ga and 39% on Ti (20% on Ti3 and 19% on Ti4); and the lowest mode of the waves that double the cell, at the zone-boundary point q = (1, 0, 0), is 72 cm⁻¹, moving the atoms mostly along c, with 60% of its kinetic energy on Ti (25% on Ti3 and 24% on Ti2), 21% on Ga and 19% on O.", "A separate calculation of its harmonic spectrum, by frozen waves, found no imaginary mode at its own wavevectors."]}, "run_times": {"this_property": ["Drawing of randomly displaced supercells: 2 s on 4 vCPUs (AMD EPYC).", "r²SCAN single point, 96 runs: from 23 s (45 atoms, 36 k-points) to 86 s (75 atoms, 48 k-points) on 16 vCPUs (AMD EPYC), summing to 76 min.", "phono3py and FourPhonon, phonon Boltzmann transport with three-phonon scattering and randomly sampled four-phonon processes, after a fit of force constants to given forces (15 atoms, 450 three-phonon q-points): 3.7 min on 16 vCPUs (AMD EPYC).", "Together these used 21 vCPU-hours."]}}